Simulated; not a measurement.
{"formula": "MgVO3", "space_group": "Cmcm", "property": "band gap and magnetic moments under pressure", "method": {"name": "r²SCAN+U (U = 1 eV on V), from cells of slightly less and more volume with the shape and atoms relaxed, at 0 K", "program": "dft", "known_error": "In our tests of r²SCAN on nine mostly stiff crystals without moments, the gap's dE/d ln V was on average 1.0 eV from the measured one and its dE/dP 7 meV per GPa, though a soft crystal's error per GPa can be many times that, and those tests say nothing of a magnet's slopes."}, "notes": ["The remaining notes are on the crystal's structure and ground state.", "r²SCAN+U can choose the wrong magnetic order, or give one to a crystal that really has none.", "A U can give moments to a compound with one d electron that really has none, as it does the metal SrVO₃, and VO₂, whose ions really pair."], "caution": "Some of these results are doubtful; see the notes after them.", "structure": {"cell": {"a": 5.258, "b": 10.106, "c": 5.228}, "sites": [["Mg", "4c", 0, 0.0744, 0.25], ["V", "4c", 0, 0.4294, 0.25], ["O", "4c", 0, 0.2662, 0.25], ["O", "8e", 0.2623, 0, 0]], "relaxed_in": "r²SCAN+U (U = 1 eV on V)", "starting_structure": "a calculated one from the Materials Project"}, "values": {"gap_slope_with_pressure_meV_per_GPa": 4.2, "gap_slope_with_log_volume_eV": -0.5, "least_direct_gap_slope_with_log_volume_eV": -0.41, "log_moment_slope_with_log_volume": 0.27, "hydrostatic_bulk_modulus_GPa": 120}, "ground_state": {"method": "r²SCAN+U", "program": "dft", "energy_above_hull_meV_per_atom": 0, "band_gap_eV": 2.53, "magnetic_order": "antiferromagnetic", "kind_of_order_is_decided_in_this_method": false}, "notes_on_the_results": {"notes": ["With 2% less and more volume (steps of 0.02 in ln V), and the shape and atoms relaxed, in the same magnetic order, the pressure changes by +2.50 and −2.29 GPa, which is a bulk modulus of 120 GPa. Each 1% of volume changes a by 0.35%, b by 0.33% and c by 0.32%.", "The r²SCAN+U gap changes by +10 meV when squeezed and by −10 meV when stretched, so dE/d ln V is −0.50 eV and dE/dP is 4.2 meV per GPa.", "The least direct gap changes by +9 meV when squeezed and by −8 meV when stretched, so its dE/d ln V is −0.41 eV and its dE/dP is 3.4 meV per GPa.", "The integral of the spin density's size, which is 0.24 μB per atom, changes by −0.54% when squeezed and by +0.55% when stretched, so d ln m/d ln V is 0.27.", "A slope of under 1 eV in the volume is within the method's error, so even its sign is unsure.", "The remaining notes are on the crystal's structure and ground state.", "The magnetic order is undecided, since the lowest states are too close to rank with confidence.", "The gap depends on the order: in r²SCAN+U and on the same k-points, another state, with a net moment of 1.0 μB per formula unit, has a gap that is 0.14 eV narrower."]}, "run_times": {"this_property": ["r²SCAN+U relaxation in a fixed cell, 7 runs (20 atoms, 150 k-points, spin-polarised): from 21 s (3 steps) to 41 s (5 steps) on 16 vCPUs, summing to 3.2 min.", "r²SCAN+U single point with band energies, 3 runs (20 atoms, 150 k-points, spin-polarised): from 11 s (bands at 30 k-points) to 25 s (bands at 46 k-points) on 16 vCPUs, summing to 53 s.", "Together these used 66 vCPU-minutes."]}}